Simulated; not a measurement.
{"formula": "Ba2GdZrO6", "space_group": "C2/m", "property": "magnetic ground state among collinear orders", "method": {"name": "r²SCAN", "program": "dft", "known_error": "On compounds whose moments are Gd's in our tests, it told rightly whether a magnet has a net moment or is an antiferromagnet in 74 of 88, and gave a net moment to 14 of the 68 antiferromagnets. Its competing phases and elements may have used any of our builds. Put on one zero, their energies agreed within 0.13 meV per atom in nine of ten, but about one magnetic run in fifty ended in another state."}, "notes": ["The moments are spins alone, and a site's is that within a sphere whose radius is about 0.4 of its atom's shortest bond.", "A label such as O1 counts that element's sites, in the structure's order.", "The polarisation is averaged over about 0.1 eV.", "Without a U, r²SCAN can turn an insulating oxide or halide with moments into a metal.", "r²SCAN can choose the wrong magnetic order in a metal."], "caution": "Some of these results are doubtful; see the notes after them.", "values": {"magnetic_order": "ferromagnetic", "kind_of_order_is_decided_in_this_method": true, "net_moment_μB_per_formula_unit": 6.0, "magnetisation_T": 0.44, "site_moments_μB": {"Gd": 6.72, "O1": -0.17, "O2": -0.15}, "spin_polarisation_at_fermi_level_percent": 100, "whole_band_gap_of_the_insulating_spin_eV": 4.99, "list_of_orders": [{"order": "parallel spins", "energy_meV_per_magnetic_atom": 0}, {"order": "spins opposed in 2/3 of the Gd–Gd pairs at 6.07 Å and half at 6.09 Å", "energy_meV_per_magnetic_atom": 22}, {"order": "spins opposed in 2/3 of the Gd–Gd pairs at 6.07 Å and all at 6.09 Å", "energy_meV_per_magnetic_atom": 32}, {"order": "spins opposed in 1/3 of the Gd–Gd pairs at 6.07 Å and 1/4 at 6.09 Å", "energy_meV_per_magnetic_atom": 51}]}, "structure": {"cell": {"a": 10.513, "b": 6.066, "c": 6.124, "beta": 125.38}, "sites": [["Ba", "4i", 0.2493, 0, 0.7449], ["Gd", "2a", 0, 0, 0], ["Zr", "2d", 0, 0.5, 0.5], ["O", "4i", 0.2594, 0, 0.197], ["O", "8j", 0.0337, 0.258, 0.2936]], "relaxed_in": "r²SCAN", "starting_structure": "a calculated one from the Alexandria database"}, "ground_state": {"method": "r²SCAN", "program": "dft", "energy_above_hull_meV_per_atom": 82}, "notes_on_the_results": {"notes": ["By their coarse meshes of k-points, the list's energies can be several meV off.", "This is the lowest state found from seven collinear starts. The list's distances and energies, per Gd, are from rougher runs with fewer k-points, on the structure relaxed from parallel spins. With the two compared states relaxed and with the full k-points, the best other state lies 21 meV per Gd higher. The list leaves out further states, from +94 up.", "It is a half-metal, with its gap in the minority spin."]}}